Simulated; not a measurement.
{"formula": "Mg2Co2Ga", "space_group": "Immm", "property": "relaxed structure and formation energy", "method": {"name": "r²SCAN", "program": "dft", "known_error": "On magnetic metals in our tests, it missed measured formation enthalpies by 0.08 eV per atom and volumes by 2% on average. Its competing phases and elements may have used any of our builds. Put on one zero, their energies agreed within 0.13 meV per atom in nine of ten, but about one magnetic run in fifty ended in another state."}, "notes": ["A learned potential took the relaxation's first steps, and DFT finished it. No distortion of lower symmetry was looked for, except any that an order of spins or orbitals brings, so the crystal may be unstable against one.", "The hull is built from a list of measured and predicted phases of these elements, in the same method. Most of those were relaxed by a learned potential and then loosely by DFT, which in a few left the potential's cell as it was.", "In our tests the cohesive energies of 22 transition metals missed by 0.4 eV per atom on average, and a compound carries its elements' errors in proportion.", "The states at the Fermi level are averaged over about 0.1 eV.", "The formation energy is relative to hcp Mg, ferromagnetic fcc Co (lower in r²SCAN than its usual form) and α-Ga.", "r²SCAN puts the magnetic metals Cr, Fe and Co too low in energy beside many of their compounds, so one that has been made can seem unstable, most of all where that element is among its competing phases. In our tests, the formation energies of CoSb, Co₂P, Zr₂Co, HfCo₂, FeGe, FeSi and Cr₃Si lay about 0.1 to 0.2 eV per atom above measured ones, but those of Pt's alloys with Cr or Fe (CrPt₃, FePt, FePt₃ and Fe₃Pt) lay about as far below.", "r²SCAN can give a metal moments that are too large, or that the real one lacks, and can choose the wrong order."], "caution": "Some of these results are doubtful; see the notes after them.", "structure": {"cell": {"a": 4.058, "b": 4.886, "c": 7.768}, "sites": [["Mg", "4i", 0, 0, 0.3073], ["Co", "4g", 0, 0.2594, 0], ["Ga", "2b", 0, 0.5, 0.5]], "relaxed_in": "r²SCAN", "before_relaxation": {"source": "a calculated one from the Alexandria database", "space_group": "Immm", "cell": {"a": 3.88, "b": 5.037, "c": 7.901}, "sites": [["Mg", "4i", 0, 0, 0.2999], ["Co", "4g", 0, 0.2731, 0], ["Ga", "2b", 0, 0.5, 0.5]]}}, "values": {"formation_energy_eV_per_atom": -0.009, "energy_above_hull_meV_per_atom": 136, "cohesive_energy_eV_per_atom": 3.15, "band_gap_eV": 0.0, "states_at_fermi_level_per_eV_per_atom": 0.4, "unenhanced_sommerfeld_coefficient_mJ_per_K2_per_mol_of_atoms": 0.95, "density_g_per_cm3": 5.09, "volume_Å3_per_atom": 15.4, "magnetic_order": "antiferromagnetic", "kind_of_order_is_decided_in_this_method": true, "net_moment_μB_per_formula_unit": 0.0, "dimensions_of_bonding": 3, "is_polar": false, "nearest_neighbours_Å": {"Co–Co": 2.35, "Co–Ga": 2.39, "Mg–Co": 2.7}, "neighbours": {"Mg": "6 Co (2 at 2.70 and 4 at 2.78 Å), 4 Ga (2 at 2.87 and 2 at 3.13 Å) and 5 Mg (1 at 2.99 and 4 at 3.30 Å)", "Co": "2 Co at 2.35 and 2.53 Å, 2 Ga at 2.39 Å and 6 Mg (2 at 2.70 and 4 at 2.78 Å)", "Ga": "4 Co at 2.39 Å and 8 Mg (4 at 2.87 and 4 at 3.13 Å) [distorted icosahedron]"}, "lowest_mixture_of_other_formulas": [{"formula": "Mg2Co3Ga", "space_group": "R-3m", "share_of_atoms": 0.75, "formation_energy_eV_per_atom": -0.141, "structure_is_from": "our own calculations"}, {"formula": "Mg5Ga2", "space_group": "Ibam", "share_of_atoms": 0.175, "formation_energy_eV_per_atom": -0.142, "structure_is_from": "the Materials Project"}, {"formula": "MgCoGa", "space_group": "Imma", "share_of_atoms": 0.075, "formation_energy_eV_per_atom": -0.197, "structure_is_from": "OQMD"}], "energy_above_that_mixture_meV_per_atom": 136}, "notes_on_the_results": {"notes": ["Another structure of this formula, one from OQMD in space group P4/mbm, lies 59 meV per atom below the crystal. That structure has a formation energy of −0.068 eV per atom and 15.1 Å³ per atom, and is listed with 10 atoms in its primitive cell. On its own mesh of k-points, that structure's gap is zero in r²SCAN.", "Against the structure on which the magnetic orders were first compared, the lowest one's relaxation strains the crystal by up to 3.5% and shifts atoms by up to 0.05 Å."]}, "run_times": {"relaxation_and_ground_state": ["The learned potential PET-OMat, first guess at the structure, which DFT may not use (5 atoms): 7 s on 4 vCPUs (AMD EPYC).", "r²SCAN single point, 10 runs: from 4 s (5 atoms, 128 k-points, spin-polarised) to 29 s (10 atoms, 240 k-points, spin-polarised, light settings) on 4 vCPUs, summing to 1.9 min.", "r²SCAN single point, 9 runs (spin-polarised): from 9 s (10 atoms, 240 k-points, light settings) to 41 s (20 atoms, 256 k-points, light settings) on 16 vCPUs, summing to 2.6 min.", "r²SCAN relaxation, 5 runs (spin-polarised): from 19 s (10 atoms, 252 k-points, 7 steps) to 29 s (10 atoms, 256 k-points, 6 steps) on 16 vCPUs (Intel Xeon), summing to 2.0 min.", "r²SCAN single point with band energies (10 atoms, 560 k-points, bands at 250 k-points, spin-polarised): 34 s on 16 vCPUs (Intel Xeon).", "Together these used 91 vCPU-minutes."]}}